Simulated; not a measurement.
{"formula": "TiVS4", "space_group": "C2/m", "property": "plasma frequency and Fermi velocity", "method": {"name": "r²SCAN+rVV10", "program": "The DFT code and BoltzTraP2 26.3.1", "known_error": "In our tests on 28 metals, its plasma frequencies missed the measured ones by 13% in the median and were mostly too high, most of all in the magnets Fe and FeSn, at 1.7 and 2.6 times the measured."}, "notes": ["BoltzTraP2 interpolated the bands from 3958 irreducible k-points. The sums over the Fermi surface are at 300 K, without spin–orbit coupling. The plasma frequency is Drude's, unscreened. All electrons are taken to have one mean free path λ, which isn't calculated. Correlations that make electrons heavier are left out.", "These are the figures of the magnetic order that is given, and can change much with that order.", "The remaining notes are on the crystal's structure and ground state.", "Without a U, r²SCAN+rVV10 can turn an insulating sulfide or selenide with moments into a metal, as r²SCAN did GaV₄S₈ in our tests, though most such metals had no gap in HSE06 either.", "r²SCAN+rVV10 can give a metal moments that are too large, or that the real one lacks, and can choose the wrong order."], "caution": "The crystal's structure or ground state is in some doubt; see the notes after the results.", "structure": {"cell": {"a": 12.859, "b": 3.325, "c": 5.772, "beta": 116.45}, "sites": [["Ti", "2a", 0, 0, 0], ["V", "2d", 0, 0.5, 0.5], ["S", "4i", 0.1226, 0, 0.4607], ["S", "4i", 0.3757, 0, 0.0454]], "relaxed_in": "r²SCAN+rVV10", "starting_structure": "a calculated one from the Alexandria database"}, "values": {"plasma_frequency_eV": 1.94, "rms_fermi_velocity_1e5_m_per_s": 3.01, "resistivity_times_mean_free_path_1e-16_ohm_m2": 43.2, "lowest_plasma_frequency_eV": 0.65, "highest_plasma_frequency_eV": 2.59, "resistivity_times_mean_free_path_along_best_axis_1e-16_ohm_m2": 23.5, "resistivity_times_mean_free_path_along_worst_axis_1e-16_ohm_m2": 299, "spin_polarisation_of_current_percent": 69}, "ground_state": {"method": "r²SCAN+rVV10", "program": "dft", "energy_above_hull_meV_per_atom": 35, "magnetic_order": "ferromagnetic", "kind_of_order_is_decided_in_this_method": false}, "notes_on_the_results": {"notes": ["The plasma frequency is 2.59 eV along b, 2.06 along c and 0.65 normal to the bc plane, with a root mean square of 1.94.", "The resistivity times λ is 23.5 × 10⁻¹⁶ Ω m² along b, 42.2 along c and 299 normal to the bc plane, with a harmonic mean of 43.2.", "The mean plasma frequency is 1.79 eV for the majority spin and 0.77 eV for the minority spin, which add in squares. In these sums the two spins have 0.27 and 0.03 states per eV and atom, with root-mean-square velocities of 2.90 and 3.95 × 10⁵ m/s. With one relaxation time, the current's spin polarisation is 69%, in favour of the majority spin.", "The remaining notes are on the crystal's structure and ground state.", "The magnetic order is undecided, since the lowest states are too close to rank with confidence."]}, "run_times": {"this_property": ["r²SCAN+rVV10 single point with band energies, 11 runs (6 atoms, 800 k-points, spin-polarised): from 10 s (bands at 667 k-points) to 28 s (bands at 989 k-points) on 16 vCPUs (AMD EPYC), summing to 3.5 min.", "BoltzTraP2, band interpolation and Boltzmann transport, 3 runs (6 atoms): from 5 s (9 bands, 176 irreducible k-points) to 10 s (10 bands, 1,334 irreducible k-points) on 4 vCPUs (AMD EPYC), summing to 20 s.", "BoltzTraP2, band interpolation and Boltzmann transport (6 atoms, 10 bands, 3,958 irreducible k-points): 91 s on 32 vCPUs (AMD EPYC).", "Together these used 1.8 vCPU-hours."]}}